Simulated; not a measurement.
{"fragment": "Al(N(CH3)2)I", "formula": "AlC2H6NI", "face": "θ-CuAl₂(101)", "about": "Part of a network of reactions for the thermal atomic layer deposition of CuAl2 on itself. The slab was cut from the crystal at rev-vdW-DF2's lattice (a = 6.044, c = 4.870 Å), and is 6.3 Å thick, with its lowest 42% of atoms held and Al and Cu outermost. In rev-vdW-DF2 its surface energy is 20% above that of the lowest face that was tried, (001), at chemical potentials midway between those of the film's equilibria with its two neighbouring solids. In rev-vdW-DF2's tests of this slab with Cl, CO and an adatom, a finer k-mesh than the energies' moved an energy of adsorption by up to 0.03 eV (2.5%), a wider cell (where the site was the same) by 0.01 eV (1.1%), and more held layers by 0.11 eV (10.4%), where the percentages are of those energies' mean size. By rev-vdW-DF2's static energies this ending would take up more Al even at the film's Al-poor limit, so a lone fragment here binds to a face that would probably be partly covered. The film is taken to be this form of the crystal, though it may grow in another, or be amorphous.", "method": "Plane-wave PAW DFT. rev-vdW-DF2 made the structures and vibrations, from starts that learned potentials proposed, and r²SCAN+rVV10, optB88-vdW and RPBE are single points on those structures. optB88-vdW is close kin to rev-vdW-DF2, so their agreement shows little, and RPBE has no dispersion, so it binds large fragments too weakly. A star marks what is adsorbed. Each fragment is alone in its cell on a clean face, where a film that grows is crowded and rough. Energies are electronic, with no zero-point energy unless they say so. The slab is Al48Cu24, with its lowest 30 atoms held, in a cell of 1.41 nm² by 22.5 Å, with a dipole correction. Its k-mesh is 2×2 shifted for structures and 3×3 shifted for energies, which are extrapolated from a Gaussian smearing of 0.2 eV. Each energy had a search for lower electronic states. rev-vdW-DF2's also tested for a magnet, and the other methods have spin only where it found one. Free molecules and solids were relaxed in rev-vdW-DF2 too, in cells and meshes of their own, and each method has one cutoff for them and the slab. Atoms count as bonded within 1.22 times the sum of their covalent radii plus 0.1 Å, and hollows of different stacking aren't told apart. Wavenumbers are with the slab held still, so by the reduced mass the stretch of a bond to one of its atoms is too low, by up to about half where that atom is much the lighter.", "search": "The learned potential PET-MAD relaxed 112 starts, which were made by docking it at random sites. It then tried 96 changes to the lowest. Another learned potential relaxed 144 more starts. DFT relaxed 5 of the proposed structures.", "known_errors": ["Against 9 binding energies of H, O and small molecules on Ru, Rh and Ir, derived from measurements, the mean absolute error was 0.33 eV (29% of the mean size) in rev-vdW-DF2, 0.49 (43%) in r²SCAN+rVV10, 0.33 (29%) in optB88-vdW and 0.29 (25%) in RPBE. In rev-vdW-DF2, all of them were too strong. RPBE's error is mostly that of NH₃ and two alkanes, which it binds too weakly or not at all. In rev-vdW-DF2, 7 differences between them of over 0.2 eV (0.61 on average) were 25% off, and 100% had the right sign. So rev-vdW-DF2 missed our pass mark (0.2 eV and 25%, with differences under 50% off and 85% right in sign). Trends between faces are barely tested. No measured case had a halogen, a precursor or a large ligand, or was on Mo or a compound.", "In all 26 whole reactions that were checked against tabulated enthalpies (of metal halides, carbonyls and RuO₄), all four methods put the way from the gaseous precursor to the film too far uphill, by a mean 1.6 to 1.9 eV a molecule (47% to 57% of the mean size). Their spread doesn't show this error, and how it's shared among the steps is unknown.", "A random 75 early fragments were searched again, about three times as hard and from another seed. In rev-vdW-DF2 that found a state over 0.1 eV lower (3% of a mean formation energy) in 6 of them, by at most 0.8 eV. The larger ones among them had had about 50 to 65 starts on PET-MAD, where later ones have 112."], "first_starts_that_became_something_else_on_PET-MAD": {"Al(N(CH3)2)* + I*": 27}, "formation_energy_eV": {"reaction": "Al(solid) + 2 CH4(g) + NH3(g) + HI(g) → Al(N(CH3)2)I* + 3 H2(g)", "rev-vdW-DF2": -0.91, "r²SCAN+rVV10": -0.91, "optB88-vdW": -1.13, "RPBE": 0.47, "range": "1.60 eV, 187% of their mean size (0.22 eV without RPBE)", "signs": "differ, but only by RPBE's"}, "in_rev-vdW-DF2": {"bonded": "Al to 1 Al and 1 Cu; N to 1 Al", "bonds_to_the_slab_Å": {"Al1–Cu(s)": [2.37], "Al1–Al(s)": [2.76], "N6–Al(s)": [2.02]}, "own_bonds_Å": {"Al1–N6": 1.97, "C2–N6": 1.5, "N6–C7": 1.49, "Al1–I11": 2.54}, "bader_charge_e": -0.07, "bader_charges_e": {"Al1": 1.54, "C2": 0.26, "N6": -1.52, "C7": 0.26, "I11": -0.71}, "work_function_eV": {"clean": 4.6, "with_it": 4.45}, "d_band_centre_of_the_bonded_atoms_when_clean_eV": -3.3, "largest_move_of_a_slab_atom_Å": 0.63, "poses_and_their_eV_above_it_on_the_structures_mesh": [["Al to 1 Al and 1 Cu; N to 1 Al", 0.0], ["Al to 2 Al and 1 Cu; N to 1 Al", 0.01], ["Al to 3 Al and 1 Cu; N to 1 Al", 0.12], ["Al to 2 Al and 1 Cu; N to 1 Al", 0.17]], "structure_Å": "Al1 0.00 0.00 1.57; C2 -2.60 0.16 2.65; H3 -2.62 1.15 2.18; H4 -3.63 -0.20 2.74; H5 -2.16 0.26 3.66; N6 -1.78 -0.80 1.84; C7 -1.74 -2.09 2.59; H8 -2.76 -2.49 2.71; H9 -1.13 -2.83 2.04; H10 -1.30 -1.94 3.59; I11 1.10 0.03 3.86; Cu(s) 1.41 0.16 -0.33; Al(s) -0.03 2.26 -0.01; Al(s) -2.62 -1.09 0.03"}, "run_times": ["a search for a fragment's poses with the learned potential PET-MAD (83 atoms): 743 s on 16 vCPUs (Intel Xeon).", "relaxations with a learned potential, and not DFT (83 atoms): 13 s on one shared H100.", "rev-vdW-DF2 relaxation of a slab, 6 runs (72 to 83 atoms): 53 to 483 s each on 16 vCPUs (AMD EPYC, Intel Xeon).", "rev-vdW-DF2 single point on a slab, with a search for lower electronic states, 4 runs (72 to 83 atoms): 18 to 276 s each on 16 vCPUs (AMD EPYC, Intel Xeon).", "r²SCAN+rVV10 single point on a slab, with a search for lower electronic states, 2 runs (72 to 83 atoms): 152 to 194 s each on 16 vCPUs (Intel Xeon).", "optB88-vdW single point on a slab, with a search for lower electronic states, 2 runs (72 to 83 atoms): 28 to 59 s each on 16 vCPUs (AMD EPYC).", "RPBE single point on a slab, with a search for lower electronic states, 2 runs (72 to 83 atoms): 21 to 40 s each on 16 vCPUs (AMD EPYC).", "rev-vdW-DF2 force constants of an adsorbate by finite differences in the DFT code, 2 runs (83 atoms): 426 to 1,127 s each on 16 vCPUs (AMD EPYC, Intel Xeon)."]}